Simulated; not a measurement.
{"kind": "the pinning of a ferroelectric domain wall by a point defect", "material": "AlN", "phase": "wurtzite (P6₃mc), whose non-polar parent has flat hexagonal layers. That phase is assumed, and needn't be the stable one, nor switch in practice", "condition": "on its own relaxed lattice", "wall": "180° wall on (10-10), the zigzag inversion boundary IDB*", "defect": "Ge in place of Al, with a charge of +1", "site": "at (0.333, 0.667, 0) of the non-polar parent's cell", "method": "Plane-wave PAW DFT at 0 K, with no applied field and no zero-point energy, in our DFT code, whose builds are named with the runs below. The main method is r²SCAN+rVV10, on whose forces the structures were relaxed. The periodic cell has 216 sites and two walls, and is 24 Å long. Its vectors are held at the clean cell's, midway through a step. The defect repeats every 9.3 Å along the wall, one to 93 Å², and every energy is for that area. A uniform background balances its charge, with no correction. Its images make a charged sheet, whose field can attract a wall that is more polarisable than a domain. One wall was put at 4 places, 2.7 Å apart. At each, the defect began on its own site, wherever the switching had carried that, and its diffusion wasn't searched. Deep in a domain the defect lies 7.2 Å or more from either wall. Each time DFT relaxed it, the learned potential PET-MAD then relaxed 11 shaken copies, and DFT tried the lowest other forms that it found, and those from the wall's other places, if any. A wall's stated distance leaves out any slide or lean of under a fifth of a step. At its lowest place, the host's moves and any empty site count from a clean cell whose wall lies only about there, which can shift them by 0.1 Å or more. A climbing elastic band joins each place to the next. It began on the clean wall's path, and on another too where PET-MAD found a lower one from other orders of the moving rows. The wall was held flat, so that all the rows of atoms in one plane reverse together, and PET-MAD proposed the band's steps. A wall that moves row by row meets lower barriers. The values in r²SCAN, PBEsol, LDA and HSE06 are single points on the main method's structures, stretched to each one's own lattice, which tend to agree better than separate relaxations would. Our DFT code's energies are on a shifted 2×2×1 k-mesh, at a cutoff of 540 eV (510 in HSE06). Its search for lower electronic states was on for each of those points, which were closed shells, without spin.", "numerical_checks": "For 55 cases in AlN, GaN and ZnO, a cell of 1.5 or 2 times the area, with longer columns, changed 54 bindings by 0.012 eV on average (7% of their mean size, and 0.15 eV at most, though some under 0.04 eV rose by half or more), and one by 0.22 eV, or 46% (GaN's N vacancy with a charge of +3, which took another form in the wider cell). But the barrier through the defect, less the clean wall's, fell in 46 of the 47 that have one, on average by about 100% of its mean size, and in nine enough to change its sign. For three defects in PbTiO₃, at 2.25 times the area, those two changes were 27% and 87%. For six at HfO₂'s Pbca wall, at twice the area, they were 7% and 104%, and for a charged vacancy the second changed sign. At another of HfO₂'s (010) walls three bindings fell by 8 to 38%, most for a charged vacancy that had held the wall partway through a step. So barriers, and such bindings, hold only for the cell that is named. Other walls of fluorites, and the niobates, hadn't been compared so. In 16 cases VASP's bindings on the same structures differed by 4% on average. Three times as many shaken copies changed none of 15 defects in AlN, HfO₂ and PbTiO₃ by over 1 meV, but shakes can miss a lower form altogether. Only fluorites can have had such starts, and the method says if they did. ", "series": ["The 180° wall on (10-10), the zigzag inversion boundary IDB*, in AlN, on its own relaxed lattice, with a defect at (0.333, 0.667, 0) of the non-polar parent's cell, in a supercell of 216 sites, changing the defect", "The 180° wall on (10-10), the zigzag inversion boundary IDB*, in AlN, with Ge in place of Al, with a charge of +1, at (0.333, 0.667, 0) of the non-polar parent's cell, changing the cell's width"], "lab_check": "No measured barrier or binding energy was found, nor any directly measured wall energy, so those are unchecked. The main method met five of six marks on walls' structure and gap, which were set beforehand. At GaN's (10-10) wall one domain's Ga layers lie 7.5 pm along c from the other's N layers, against a measured 8 ± 1 (7% less), and the wall expands by 4.7 pm, against 0 ± 4, which is the miss (1.7% of the planes' spacing; Labat et al., doi:10.1021/acsnano.5b03857). That plane is lower than (11-20), as is seen. The gap there is unchanged within 0.4%, where luminescence suggests a fall of 0.55% (arXiv:1607.04036). That met its mark only barely, so small changes of a gap shouldn't be trusted. In GaN with 31% Sc, the steps between facing columns are 2% larger for the metals, and 15% smaller for N, than those imaged in a film that its authors modelled at that share (arXiv:2312.08645).", "frame": "The wall lies in the xy plane, with the domain A above it and B below, and a step moves it upwards, so that B grows. From the non-polar parent, A's cations are shifted against its anions towards +x, and B's towards −x, and at a 90° wall both towards +z as well. A row is a line of atoms along x.", "meanings": "The binding energy is how far the lowest of the wall's places lies below the defect deep in the domain that it prefers. It's about zero or negative for a defect that repels the wall. The highest climb is the largest rise from any place to a later one as the wall passes, where steps beyond those calculated are taken to have the clean barrier.", "binding_energy_eV": {"r²SCAN+rVV10": 0.017, "r²SCAN": 0.017, "PBEsol": 0.015, "LDA": 0.015, "HSE06": 0.018}, "energy_deep_in_B_less_that_deep_in_A_eV": {"r²SCAN+rVV10": 0.0, "r²SCAN": 0.0, "PBEsol": 0.0, "LDA": 0.0, "HSE06": 0.0}, "clean_wall's_barrier_eV": {"r²SCAN+rVV10": 3.109, "r²SCAN": 3.11, "PBEsol": 2.868, "LDA": 2.976, "HSE06": 3.071}, "barrier_of_the_step_through_the_defect_upwards_and_downwards_eV": {"r²SCAN+rVV10": [3.332, 3.46], "r²SCAN": [3.338, 3.465], "PBEsol": [3.071, 3.192], "LDA": [3.181, 3.31], "HSE06": [3.316, 3.447]}, "highest_climb_to_pass_the_defect_upwards_and_downwards_eV": {"r²SCAN+rVV10": [3.449, 3.466], "r²SCAN": [3.453, 3.47], "PBEsol": [3.177, 3.192], "LDA": [3.295, 3.31], "HSE06": [3.429, 3.447]}, "agreement": "Every method puts the defect's binding energy to the wall within 0.02 of zero. The methods agree on the sign of the barrier of the step through the defect, as the mean of its two directions, less the clean wall's, and span 15% of the largest value. The methods agree on the sign of the highest climb to pass the defect, in the harder direction, less the clean wall's barrier, and span 14% of the largest value.", "as_the_wall_passes": {"states": ["defect deep in A", "wall 3.6 Å below the defect", "top of band 1", "wall 0.9 Å below the defect", "top of band 2", "wall 1.8 Å above the defect", "top of band 3", "wall 4.5 Å above the defect", "defect deep in B"], "energies_eV": {"r²SCAN+rVV10": [0.0, 0.039, 3.154, 0.117, 3.449, -0.011, 3.19, -0.017, 0.0], "r²SCAN": [0.0, 0.039, 3.156, 0.115, 3.453, -0.011, 3.191, -0.017, 0.0], "PBEsol": [0.0, 0.036, 2.905, 0.105, 3.177, -0.015, 2.94, -0.015, 0.0], "LDA": [0.0, 0.037, 3.013, 0.114, 3.295, -0.015, 3.05, -0.015, 0.0], "HSE06": [0.0, 0.037, 3.11, 0.113, 3.429, -0.018, 3.146, -0.016, 0.0]}}, "in_r²SCAN+rVV10": {"clean_wall_energy_mJ_per_m2": 257, "single_domain": {"lattice_Å": {"a": 3.104, "c": 4.973}, "change_of_polarisation_as_the_wall_passes_by_Berry_phases_µC_per_cm2": 269.7}, "deep_in_A": {"Ge in place of Al": {"distances_to_the_nearest_counter_ions_Å": [1.87, 1.87, 1.87, 1.88, 3.08], "Bader_charge": 2.08}, "furthest_move_of_a_host_atom": "Al, by 0.04 Å"}, "deep_in_B": {"Ge in place of Al": {"distances_to_the_nearest_counter_ions_Å": [1.87, 1.87, 1.87, 1.88, 3.08], "Bader_charge": 2.08}, "furthest_move_of_a_host_atom": "Al, by 0.04 Å"}, "at_the_lowest_of_the_wall's_places": {"Ge in place of Al": {"distances_to_the_nearest_counter_ions_Å": [1.87, 1.87, 1.87, 1.88, 3.08], "Bader_charge": 2.08}, "furthest_move_of_a_host_atom": "Al, by 0.04 Å"}}, "from_the_last_filled_level_to_the_first_empty_one_on_the_k-mesh_deep_in_A_deep_in_B_and_at_the_lowest_place_eV": {"about": "The charged sheet bends the bands across this cell, which can narrow these by 1 eV or more, and in a squat cell its images can widen them. So they're neither the crystal's gap nor a lone defect's level.", "r²SCAN+rVV10": [5.0, 5.0, 4.97], "HSE06": [5.84, 5.84, 5.8], "with_the_walls_and_no_defect": {"r²SCAN+rVV10": 5.5, "HSE06": 6.26}}, "structure_in_r²SCAN+rVV10": {"about": "The atoms within 3.9 Å of the defect at the lowest of the wall's places, in Å from it.", "atoms": ["Ge 0.000 0.000 0.000", "N 0.592 0.000 -1.772", "N 0.593 -1.535 0.885", "N 0.593 1.535 0.885", "N -1.880 0.000 -0.002", "N 3.077 0.000 -0.003", "Al -2.498 -1.575 0.904", "Al -2.498 1.575 0.904", "Al -2.497 0.000 -1.826", "Al 2.523 1.554 0.892", "Al 2.523 -1.553 0.892", "Al 2.524 0.000 -1.800", "Al -0.001 -3.124 -0.014", "Al -0.001 3.124 -0.014", "Al -0.003 1.575 -2.706", "Al -0.003 -1.575 -2.706", "Al -0.003 -1.550 2.727", "Al -0.004 1.551 2.727", "N 0.591 0.000 3.554", "N -1.882 -1.550 2.678", "N -1.882 1.550 2.678", "N 0.594 3.102 -1.790", "N 0.594 -3.103 -1.791", "N -1.890 -3.102 -0.003", "N -1.891 3.102 -0.003", "N -1.891 1.551 -2.686", "N -1.891 -1.551 -2.686"]}, "run_times": ["r²SCAN+rVV10 relaxation of the unit cell in our DFT code, with starts or steps proposed by the learned potential PET-MAD, and its Berry phases (4 atoms): 26 s on 8 vCPUs (AMD EPYC).", "r²SCAN+rVV10 relaxations and elastic bands of a clean wall in our DFT code, with starts or steps proposed by the learned potential PET-MAD (36 atoms): 259 s on 8 vCPUs (AMD EPYC).", "r²SCAN+rVV10 single points in our DFT code, with a search for lower electronic states, 2 runs (36 to 216 atoms): 39 to 346 s each on 8 vCPUs (AMD EPYC).", "r²SCAN+rVV10 relaxations and elastic bands of the clean wall in the defect's cell, in our DFT code, with starts or steps proposed by the learned potential PET-MAD (216 atoms): 1,138 s on 16 vCPUs (AMD EPYC).", "r²SCAN+rVV10 relaxations of the defect with the wall at one place, in our DFT code, with starts or steps proposed by the learned potential PET-MAD, 6 runs (216 atoms): 97 to 135 s each on 16 vCPUs (AMD EPYC).", "r²SCAN+rVV10 relaxations in our DFT code, where the defect's forms at the wall's places differed, from each other's: 5 s on 16 vCPUs (AMD EPYC).", "r²SCAN+rVV10 elastic bands of one step of the wall, in our DFT code, with starts or steps proposed by the learned potential PET-MAD, 3 runs (216 atoms): 656 to 1,034 s each on 16 vCPUs (AMD EPYC, Intel Xeon).", "r²SCAN relaxation of the unit cell in our DFT code, with starts or steps proposed by the learned potential PET-MAD, and its Berry phases (4 atoms): 22 s on 8 vCPUs (AMD EPYC).", "r²SCAN single points in our DFT code, with a search for lower electronic states (216 atoms): 166 s on 8 vCPUs (AMD EPYC).", "PBEsol relaxation of the unit cell in our DFT code, with starts or steps proposed by the learned potential PET-MAD, and its Berry phases (4 atoms): 20 s on 8 vCPUs (AMD EPYC).", "PBEsol single points in our DFT code, with a search for lower electronic states (216 atoms): 149 s on 8 vCPUs (AMD EPYC).", "LDA relaxation of the unit cell in our DFT code, with starts or steps proposed by the learned potential PET-MAD, and its Berry phases (4 atoms): 17 s on 8 vCPUs (AMD EPYC).", "LDA single points in our DFT code, with a search for lower electronic states (216 atoms): 111 s on 8 vCPUs (AMD EPYC).", "HSE06 relaxation of the unit cell in our DFT code, with starts or steps proposed by the learned potential PET-MAD (4 atoms): 19 s on 8 vCPUs (AMD EPYC).", "HSE06 single points in our DFT code, with a search for lower electronic states, 2 runs (216 atoms): 57 to 128 s each on one H200.", "r²SCAN+rVV10 single points in our DFT code, with a search for lower electronic states (216 atoms): 312 s on 16 vCPUs (AMD EPYC).", "r²SCAN single points in our DFT code, with a search for lower electronic states (216 atoms): 236 s on 16 vCPUs (AMD EPYC).", "PBEsol single points in our DFT code, with a search for lower electronic states (216 atoms): 204 s on 16 vCPUs (AMD EPYC).", "LDA single points in our DFT code, with a search for lower electronic states (216 atoms): 154 s on 16 vCPUs (AMD EPYC)."]}